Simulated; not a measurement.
{"formula": "NbV2Ga", "space_group": "P4/mmm", "property": "orbital make-up of the electronic states", "method": {"name": "r²SCAN, with Löwdin's projections of the states", "program": "our DFT code", "known_error": "In our tests on 61 crystals, our DFT code and VASP agreed within 0.05 eV on a centre and 1 point on a share nine times in ten, but another choice of orbitals often changes a share by 10 to 60% of itself, and typically moves a centre by 0.1 eV, or by 0.3 for an early metal's d and 0.7 for a metal's p."}, "notes": ["Our DFT code projects the states on free atoms' orbitals, made orthogonal by Löwdin's method, and our own script averages over energy, so counts and shares are approximate.", "A shell's centre is the mean energy of the middle 80% of its filled states, over all its element's atoms, and its marks are the means around their 10% and 90% points. Its count includes its share of the bonds, so a formally empty shell has one too.", "Energies are from the Fermi level, and states are counted down to −17 eV. A shell may have gaps between its marks, so its centre is a mean and needn't be a level. Weight in a distant band can pull a mark far out, and the centre too.", "Densities of states are of both spins, and are converged to about 5%, except beside narrow peaks and in dips. Those at the Fermi level are averaged over about 0.1 eV, so beside a steep edge they take in its tail.", "The rest of the states lies in shells that aren't named, such as most elements' outer s, or in no orbital, as between the atoms. Most metals' empty p shells aren't projected on, so their neighbours' counts and shares take in part of that weight.", "The remaining notes are on the crystal's structure and ground state.", "r²SCAN can give a metal moments that are too large, or that the real one lacks, and can choose the wrong order.", "r²SCAN's large moments on V made several metals' volumes over 5% too large in our tests."], "structure": {"cell": {"a": 3.22, "c": 5.905}, "sites": [["Nb", "1a", 0, 0, 0], ["V", "2h", 0.5, 0.5, 0.2507], ["Ga", "1b", 0, 0, 0.5]], "relaxed_in": "r²SCAN", "starting_structure": "a calculated one from the Alexandria database"}, "values": {"filled_shells": {"Nb 4d": {"electrons_per_atom": 4.4, "centre_eV": -2.3, "lower_mark_eV": -3.8, "upper_mark_eV": -0.9}, "V 3d": {"electrons_per_atom": 3.9, "centre_eV": -1.84, "lower_mark_eV": -3.6, "upper_mark_eV": -0.6}, "Ga 4s": {"electrons_per_atom": 1.2, "centre_eV": -7.03, "lower_mark_eV": -9.0, "upper_mark_eV": -3.6}, "Ga 4p": {"electrons_per_atom": 2.5, "centre_eV": -2.96, "lower_mark_eV": -6.3, "upper_mark_eV": -0.8}}, "states_at_the_fermi_level_per_eV_per_atom": 0.52, "mean_states_per_eV_per_atom_in_ranges_from_the_fermi_level": {"−1.5 to 0 eV": 0.83, "−0.3 to 0 eV": 0.4, "0 to 0.3 eV": 0.71, "0 to 1.5 eV": 0.98}, "shares_at_the_fermi_level_percent": {"V 3d": 60, "Nb 4d": 23, "Ga 4p": 7, "Ga 4s": 1, "the rest": 9}, "states_at_the_fermi_level_per_eV_per_atom_of_its_element": {"Nb 4d": 0.49, "V 3d": 0.62, "Ga 4s": 0.021, "Ga 4p": 0.15}}, "ground_state": {"method": "r²SCAN", "program": "our DFT code", "energy_above_hull_meV_per_atom": 85, "magnetic_order": "antiferromagnetic"}, "notes_on_the_results": {"notes": ["Within 1.5 eV of the Fermi level the density of states, per eV and atom and averaged over about 0.1 eV, is highest (1.84) at +0.90 eV. It stays above half of that from +0.53 to +1.18 eV. Within 1.5 eV of the Fermi level it is lowest (0.25) at +1.45 eV."]}, "run_times": {"this_property": ["Our DFT code, r²SCAN single point with density of states (8 atoms, 384 k-points, 2,475-point k-mesh for the density of states, spin-polarised): 13 s on 16 vCPUs (AMD EPYC)."]}}